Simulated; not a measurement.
{"formula": "C15H12ClN3O", "space_group": "P-1", "property": "Bader charges", "method": {"name": "r²SCAN+rVV10, with Bader's analysis of the density", "program": "our DFT code", "known_error": "In our tests on over 100 crystals, our DFT code's and VASP's mean charges of an element differed by 0.01 e in the median, and by about 0.3 e at most, in perchlorates, where our DFT code's match a calculation with all the electrons."}, "notes": ["Sites are numbered by element in the order of the structure's list, and are given only where an element's atoms differ by 0.05 e or more.", "A Bader charge is not an oxidation state: in a salt it's usually smaller, and in an alloy it also counts how the atoms share the space.", "Our own script averages the atoms' charges, and gives any maximum of the density on a bond between two like atoms of a non-metal or metalloid to those atoms.", "The remaining notes are on the crystal's structure and ground state.", "In a crystal of molecules, the gap in r²SCAN+rVV10 was typically 35 to 45% narrower than by G₀W₀ in our tests."], "values": {"mean_charges_e": {"C": 0.14, "H": 0.08, "O": -1.19, "N": -0.52, "Cl": -0.26}, "charges_of_unlike_sites_e": {"C1": -0.02, "C2": 1.03, "C3": 0.36, "C4": -0.02, "C5": -0.03, "C6": 0.03, "C7": -0.01, "C8": 0.03, "C9": 0.01, "C10": 0.4, "C11": -0.01, "C12": 0.43, "C13": -0.04, "C14": -0.03, "C15": -0.04, "H1": 0.08, "H2": 0.09, "H3": 0.06, "H4": 0.05, "H5": 0.11, "H6": 0.08, "H7": 0.06, "H8": 0.11, "H9": 0.09, "H10": 0.06, "H11": 0.09, "H12": 0.05, "N1": -0.87, "N2": -0.08, "N3": -0.62}, "mean_basin_volumes_Å3": {"C": 9.7, "H": 6.1, "O": 18.3, "N": 13.1, "Cl": 28.7}}, "structure": {"cell": {"a": 7.097, "b": 7.893, "c": 11.275, "alpha": 93.77, "beta": 96.55, "gamma": 101.77}, "sites": [["C", "2i", 0.0268, 0.3182, 0.2258], ["C", "2i", 0.0541, 0.8119, 0.691], ["C", "2i", 0.1307, 0.4879, 0.2962], ["C", "2i", 0.1269, 0.9961, 0.7408], ["C", "2i", 0.1299, 0.051, 0.8614], ["C", "2i", 0.1929, 0.1166, 0.6616], ["C", "2i", 0.1971, 0.2253, 0.9021], ["C", "2i", 0.2625, 0.2887, 0.7046], ["C", "2i", 0.2652, 0.3459, 0.8243], ["C", "2i", 0.2786, 0.7905, 0.2502], ["C", "2i", 0.3041, 0.8937, 0.3587], ["C", "2i", 0.3298, 0.8568, 0.1429], ["C", "2i", 0.3845, 0.068, 0.3547], ["C", "2i", 0.4095, 0.0338, 0.1408], ["C", "2i", 0.4358, 0.1366, 0.2477], ["H", "2i", 0.0343, 0.5412, 0.3499], ["H", "2i", 0.091, 0.6649, 0.8414], ["H", "2i", 0.0828, 0.9577, 0.9239], ["H", "2i", 0.1265, 0.264, 0.1754], ["H", "2i", 0.1864, 0.0742, 0.5678], ["H", "2i", 0.1982, 0.2711, 0.9948], ["H", "2i", 0.2511, 0.4662, 0.3586], ["H", "2i", 0.2603, 0.8414, 0.4402], ["H", "2i", 0.3199, 0.4813, 0.8572], ["H", "2i", 0.4092, 0.1554, 0.436], ["H", "2i", 0.4512, 0.0892, 0.06], ["H", "2i", 0.4989, 0.274, 0.2501], ["O", "2i", 0.059, 0.7679, 0.5857], ["N", "2i", 0.2073, 0.6182, 0.2186], ["N", "2i", 0.2151, 0.5806, 0.101], ["N", "2i", 0.2873, 0.7219, 0.0542], ["Cl", "2i", 0.3481, 0.437, 0.6052]], "relaxed_in": "r²SCAN+rVV10", "starting_structure": "a measured one from the Crystallography Open Database"}, "ground_state": {"method": "r²SCAN+rVV10", "program": "our DFT code", "energy_above_hull_meV_per_atom": 285, "magnetic_order": "none"}, "notes_on_the_results": {"notes": ["The remaining notes are on the crystal's structure and ground state.", "Its volume ends 7% smaller than in the measured structure from which it began. The calculation leaves out thermal and zero-point expansion."]}, "run_times": {"this_property": ["Our DFT code, r²SCAN+rVV10 single point with Bader charges (64 atoms, 72 k-points): 41 s on 16 vCPUs (AMD EPYC)."]}}